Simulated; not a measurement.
{"formula": "Cd3Al2Si3O12", "space_group": "Ia-3d", "property": "band gap", "method": {"name": "HSE06, without phonons or spin–orbit coupling, but for the values that name the coupling", "program": "dft", "known_error": "In our tests on crystals other than halides to which it gave 4 to 6 eV, HSE06 missed 14 measured band gaps by 0.4 eV on average, nearly always too narrow, and 28 edges of absorption by as much, either way."}, "notes": ["HSE06's band edges were sought on its k-mesh, at points where the ground state's bands lie at or near their edges, and where its own levels pointed to a narrower gap. So a place that symmetry doesn't fix is usually taken from those bands, and is only rough.", "Coordinates of k are in the reciprocal axes of the conventional cell."], "values": {"band_gap_eV": 4.96, "gap_type": "indirect", "valence_top_at": "near k = (0.67, 0.26, 0.26)", "conduction_bottom_at": "Γ", "least_direct_gap_eV": 5.07, "least_direct_gap_at": "Γ", "band_gap_with_spin_orbit_eV": 4.96}, "structure": {"cell": {"a": 11.824}, "sites": [["Cd", "24c", 0.125, 0, 0.25], ["Al", "16a", 0, 0, 0], ["Si", "24d", 0.375, 0, 0.25], ["O", "96h", 0.0379, 0.0446, 0.651]], "relaxed_in": "r²SCAN", "starting_structure": "a calculated one from the Materials Project"}, "ground_state": {"method": "r²SCAN", "program": "dft", "energy_above_hull_meV_per_atom": 0, "band_gap_eV": 3.88, "magnetic_order": "none"}, "notes_on_the_results": {"notes": ["Spin–orbit coupling doesn't change the gap in r²SCAN on this structure, and so is taken not to change HSE06's."]}, "run_times": {"this_property": ["HSE06 single point with band energies (80 atoms, 2×2×2 k-mesh, bands at 2 k-points): 45 s on 32 vCPUs (Intel Xeon).", "r²SCAN+SOC single point with band energies (80 atoms, 3×3×3 k-mesh, with a search for the band edges over many further k-points): 1.9 min on 16 vCPUs (Intel Xeon).", "Together these used 55 vCPU-minutes.", "Of these, the runs added for a study of the band edges with spin–orbit coupling (methods run: r²SCAN+SOC) used 31 vCPU-minutes.", "A calculation may also rest on runs that weren't added for it."]}}